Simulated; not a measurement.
{"formula": "Ba3Te", "space_group": "R-3m", "property": "electric field gradients and quadrupole couplings", "method": {"name": "r²SCAN+rVV10", "program": "dft", "known_error": "These runs use the DFT code's usual PAW data, as the ground state did."}, "notes": ["The gradients are for atoms at rest. Vzz is the tensor's principal value of largest size. A coupling is the size of eQVzz/h, for the isotope's tabulated quadrupole moment Q (Stone, IAEA, INDC(NDS)-0833, 2021). A site's number counts its element's sites in the structure's order.", "Spin–orbit coupling is left out, which can move the gradients at and beside Te. In our tests it moved some heavy elements' by next to nothing, and Bi's in Bi₂Se₃ by over half.", "The remaining notes are on the crystal's structure and ground state.", "r²SCAN+rVV10 can give a metal moments that are too large, or that the real one lacks, and can choose the wrong order."], "caution": "Some of these results are doubtful; see the notes after them.", "structure": {"cell": {"a": 4.734, "c": 36.041}, "sites": [["Ba", "3a", 0, 0, 0], ["Ba", "6c", 0, 0, 0.2255], ["Te", "3b", 0, 0, 0.5]], "relaxed_in": "r²SCAN+rVV10", "starting_structure": "a calculated one from the Alexandria database"}, "values": {"sites": {"Ba1": {"Vzz_1e21_V_per_m2": 5.71, "asymmetry": 0.98, "isotope": "137Ba", "quadrupole_coupling_size_MHz": 32.6, "highest_NQR_line_MHz": 18.7}, "Ba2": {"Vzz_1e21_V_per_m2": -4.57, "asymmetry": 0.11, "isotope": "137Ba", "quadrupole_coupling_size_MHz": 26.1, "highest_NQR_line_MHz": 13.1}, "Te": {"Vzz_1e21_V_per_m2": 3.97, "asymmetry": 0.03}}}, "ground_state": {"method": "r²SCAN+rVV10", "program": "dft", "energy_above_hull_meV_per_atom": 85, "magnetic_order": "antiferromagnetic"}, "notes_on_the_results": {"notes": ["At Te, a coarser mesh of k-points may change the gradient by up to a quarter, or by 0.04 × 10²¹ V/m² where it is small.", "The gradients are those of the magnetic state, whose order, uneven filling of the orbitals or slight distortion can give a site a gradient or an asymmetry that the structure's symmetry forbids. Where it makes a site's atoms differ, the largest is given. Vzz runs from −4.57 to −4.33 at Ba2. An NQR line leaves out the hyperfine field of that order, which would split it.", "Where the asymmetry is near 1, Vzz's sign and axis say little.", "The remaining notes are on the crystal's structure and ground state.", "Relaxing the crystal in its magnetic order failed or led to another order, so its structure is not its own minimum."]}, "run_times": {"this_property": ["r²SCAN+rVV10 single point with electric field gradients (16 atoms, 216 k-points, spin-polarised): 3.4 min on 16 vCPUs (Intel Xeon).", "r²SCAN+rVV10 single point with electric field gradients on a coarser k-mesh as a check (16 atoms, 108 k-points, spin-polarised): 57 s on 16 vCPUs (Intel Xeon).", "Together these used 70 vCPU-minutes."]}}